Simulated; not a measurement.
{"material": "NbIr₃ on GaP(001)", "family": "metallic compounds on III–V and II–VI semiconductors", "design": {"semiconductor": "GaP", "face": "(001)", "contact": "NbIr3"}, "name": "NbIr₃ on GaP(001)", "semiconductor": "GaP", "semiconductor_face": "(001)", "contact": "NbIr3", "contact_structure": "relaxed from COD 1538111", "contact_space_group": "Pm-3m", "spin": "none, so any magnetic order is left out", "terminating_element": null, "segregated_element": null, "method": "Periodic cells of alternating semiconductor and contact, each with two interfaces and its own orientation of the contact, which takes the strain. The learned potential PET-MAD chose each cell's endings and arrangement. Our DFT code then relaxed all but the semiconductor's middle in r²SCAN (PAW, 480 eV). A barrier joins r²SCAN's Fermi level to the bulk's HSE06 band edges through the electrostatic potential in that middle, with spin–orbit coupling in the valence edge. It and the interface energy are means of the cell's two interfaces. The interface energy is against the bulk semiconductor and the strained contact, whose strain energy is the learned potential's, at the chemical potentials given, which are in the middle of any range that is left free, and against the pure element for any added atoms. That with no reservoir has each cell at the potentials that favour it least, of those that the two crystals allow. A relaxation has settled once its forces are under 0.12 eV/Å and the next step promises under 0.03 eV, or once they are under 0.35 eV/Å and two steps have gained under 0.03 eV.", "check_against_measurements": {"summary": "This method failed its comparison with measurements on such contacts. Against 47 published barriers of cleanly laid contacts on III–V crystals, nearly all pure metals and two on an antimony-covered face, it was 0.30 eV off (root mean square), and 0.19 eV too low on average. The difference between two contacts on one crystal was 0.22 eV off, which is worse than the 0.17 eV of predicting none, though the difference between two semiconductors under one metal did beat that. These compounds, the ordered alloys and interface energies are unchecked. So these values are this method's, and aren't known to be a real contact's.", "properties": {}}, "notes": ["with one cell, the barrier is that of the arrangement found, and another search could give a different one", "every interface is clean and at 0 K; the search lets the outer 3 to 4 Å of each crystal mix, which for a reactive metal can take up most or all of the contact, as that may be only 11 Å thick", "the search is short and can miss the lowest arrangement, and the barriers have no image lowering or band bending", "the k-mesh is shifted to leave out the zone's centre, so states at a band's very edge aren't sampled; a negative barrier means that the Fermi level lies in the band, and its size is rough", "VASP supplied the band edges' small steps from the k-mesh to the true extrema, and the spin–orbit shift"], "caution": "Some of these results are doubtful; see the notes after them.", "electron_barrier_eV": 0.87, "hole_barrier_eV": 1.37, "hse06_band_gap_eV": 2.23, "interface_energy_J_per_m2": 0.47, "interface_energy_with_no_reservoir_J_per_m2": 1.24, "values_are": "means over the cells", "cells_without_a_result": 0, "barrier_standard_error_eV": 0.14, "barrier_standard_error_is": "from the 0.14 eV by which such a contact's cells usually scatter", "chemical_potentials_against_the_elements_eV": {"Ga": -0.53, "P": -0.53, "Nb": -1.35, "Ir": -0.45}, "cells": [{"contact_face": "(100)", "contact_strains_percent": [-1.2, -1.2], "area_angstrom2": 59.4, "formula": "Ga32Ir44Nb12P36", "electron_barrier_eV": 0.87, "hole_barrier_eV": 1.37, "interface_energy_J_per_m2": 0.47, "k_mesh": [4, 4, 1], "largest_force_eV_per_angstrom": 0.074, "relaxation_settled": true, "thickest_mixed_layer_angstrom": 0.0, "contact_atoms": 56, "contact_atoms_over_3.6_angstrom_from_the_semiconductors": 32, "structure_from_the_learned_potential": {"lattice_angstrom": [[7.707, 0.0, 0.0], [0.0, 7.707, 0.0], [-0.006, 0.006, 36.486]], "species": ["Ir", "Ir", "Ir", "Ir", "Nb", "Nb", "Nb", "Nb", "Ir", "Ir", "Ir", "Ir", "Ir", "Ir", "Ir", "Ir", "P", "P", "P", "P", "Ga", "Ga", "Ga", "Ga", "P", "P", "P", "P", "Ga", "Ga", "Ga", "Ga", "P", "P", "P", "P", "Ga", "Ga", "Ga", "Ga", "P", "P", "P", "P", "Ga", "Ga", "Ga", "Ga", "P", "P", "P", "P", "Ga", "Ga", "Ga", "Ga", "P", "P", "P", "P", "Ga", "Ga", "Ga", "Ga", "P", "P", "P", "P", "Ga", "Ga", "Ga", "Ga", "P", "P", "P", "P", "Ga", "Ga", "Ga", "Ga", "P", "P", "P", "P", "Ir", "Ir", "Ir", "Ir", "Ir", "Ir", "Ir", "Ir", "Nb", "Nb", "Nb", "Nb", "Ir", "Ir", "Ir", "Ir", "Ir", "Ir", "Ir", "Ir", "Ir", "Ir", "Ir", "Ir", "Nb", "Nb", "Nb", "Nb", "Ir", "Ir", "Ir", "Ir", "Ir", "Ir", "Ir", "Ir", "Ir", "Ir", "Ir", "Ir"], "cartesian_positions_angstrom": [[3.855, 1.921, -13.633], [0.001, 5.774, -13.633], [3.855, 5.774, -13.633], [0.001, 1.921, -13.633], [5.782, 3.849, -13.577], [1.929, 7.703, -13.577], [1.929, 3.849, -13.577], [5.783, 7.703, -13.577], [1.93, 1.921, -11.666], [1.93, 5.775, -11.666], [5.784, 5.775, -11.666], [5.784, 1.921, -11.666], [3.856, 7.703, -11.636], [3.856, 3.849, -11.636], [0.003, 7.703, -11.636], [0.003, 3.849, -11.636], [3.855, 1.923, -10.277], [0.001, 5.777, -10.277], [0.001, 1.923, -10.277], [3.855, 5.777, -10.277], [1.927, 1.926, -8.823], [5.781, 1.926, -8.823], [1.927, 5.78, -8.823], [5.781, 5.779, -8.823], [1.927, -0.001, -7.49], [1.926, 3.852, -7.49], [5.782, 3.852, -7.489], [5.781, -0.002, -7.49], [3.855, 3.855, -6.119], [3.855, 0.001, -6.119], [0.001, 3.855, -6.119], [0.001, 0.001, -6.119], [3.854, 5.781, -4.769], [3.854, 1.927, -4.769], [0.0, 5.781, -4.769], [0.0, 1.927, -4.769], [5.781, 1.927, -3.406], [5.781, 5.781, -3.406], [1.927, 1.927, -3.406], [1.927, 5.781, -3.406], [5.781, 3.854, -2.044], [5.781, 0.0, -2.044], [1.927, 3.854, -2.044], [1.927, 0.0, -2.044], [0.0, 0.0, -0.681], [0.0, 3.854, -0.681], [3.854, 0.0, -0.681], [3.854, 3.854, -0.681], [0.0, 1.927, 0.681], [0.0, 5.781, 0.681], [3.854, 1.927, 0.681], [3.854, 5.781, 0.681], [1.927, 5.781, 2.044], [1.927, 1.927, 2.044], [5.781, 5.781, 2.044], [5.781, 1.927, 2.044], [1.927, 0.0, 3.406], [1.927, 3.854, 3.406], [5.781, 0.0, 3.406], [5.781, 3.854, 3.406], [3.854, 3.854, 4.769], [3.854, 0.0, 4.769], [7.708, 3.854, 4.769], [7.708, 0.0, 4.769], [3.853, 5.78, 6.14], [3.853, 1.926, 6.14], [7.706, 5.78, 6.14], [7.706, 1.926, 6.14], [1.926, 5.781, 7.49], [5.78, 5.781, 7.49], [1.926, 1.927, 7.492], [5.78, 1.927, 7.491], [1.928, 3.854, 8.858], [5.781, 3.854, 8.858], [5.781, 7.706, 8.859], [1.928, 7.706, 8.859], [0.001, 3.85, 10.195], [3.855, 7.704, 10.196], [3.855, 3.851, 10.196], [0.001, 7.704, 10.196], [3.852, 5.778, 11.65], [3.852, 1.924, 11.65], [-0.002, 5.777, 11.65], [-0.002, 1.924, 11.65], [5.779, 5.778, 13.015], [5.779, 1.924, 13.015], [1.925, 1.924, 13.015], [1.925, 5.778, 13.015], [0.0, 7.705, 13.046], [3.854, 3.851, 13.047], [3.854, 7.705, 13.047], [0.0, 3.851, 13.047], [1.924, 7.706, 14.957], [5.778, 7.706, 14.957], [5.778, 3.853, 14.957], [1.924, 3.853, 14.957], [3.852, 1.924, 15.016], [3.852, 5.777, 15.016], [7.705, 1.924, 15.016], [7.705, 5.777, 15.016], [5.778, 5.778, 16.976], [5.778, 1.925, 16.976], [1.924, 5.778, 16.976], [1.924, 1.925, 16.976], [-0.003, 3.852, 16.964], [-0.003, 7.706, 16.965], [3.851, 3.852, 16.965], [3.851, 7.706, 16.964], [5.778, 3.854, 18.932], [5.778, 7.708, 18.932], [1.924, 3.854, 18.932], [1.924, 7.708, 18.932], [7.703, 5.779, 18.935], [7.703, 1.925, 18.935], [3.849, 5.779, 18.935], [3.849, 1.925, 18.935], [5.777, 5.779, 20.901], [5.777, 1.926, 20.901], [1.924, 5.779, 20.901], [1.924, 1.926, 20.901], [-0.004, 3.854, 20.891], [-0.004, 7.707, 20.891], [3.85, 3.854, 20.891], [3.85, 7.707, 20.891]]}, "structure_relaxed_in_r2scan": {"lattice_angstrom": [[7.707, 0.0, 0.0], [0.0, 7.707, 0.0], [-0.002, 0.004, 36.444]], "species": ["Ir", "Ir", "Ir", "Ir", "Nb", "Nb", "Nb", "Nb", "Ir", "Ir", "Ir", "Ir", "Ir", "Ir", "Ir", "Ir", "P", "P", "P", "P", "Ga", "Ga", "Ga", "Ga", "P", "P", "P", "P", "Ga", "Ga", "Ga", "Ga", "P", "P", "P", "P", "Ga", "Ga", "Ga", "Ga", "P", "P", "P", "P", "Ga", "Ga", "Ga", "Ga", "P", "P", "P", "P", "Ga", "Ga", "Ga", "Ga", "P", "P", "P", "P", "Ga", "Ga", "Ga", "Ga", "P", "P", "P", "P", "Ga", "Ga", "Ga", "Ga", "P", "P", "P", "P", "Ga", "Ga", "Ga", "Ga", "P", "P", "P", "P", "Ir", "Ir", "Ir", "Ir", "Ir", "Ir", "Ir", "Ir", "Nb", "Nb", "Nb", "Nb", "Ir", "Ir", "Ir", "Ir", "Ir", "Ir", "Ir", "Ir", "Ir", "Ir", "Ir", "Ir", "Nb", "Nb", "Nb", "Nb", "Ir", "Ir", "Ir", "Ir", "Ir", "Ir", "Ir", "Ir", "Ir", "Ir", "Ir", "Ir"], "cartesian_positions_angstrom": [[3.853, 1.922, -13.622], [-0.001, 5.776, -13.622], [3.853, 5.776, -13.622], [-0.001, 1.922, -13.622], [5.78, 3.849, -13.535], [1.926, 7.703, -13.535], [1.926, 3.849, -13.535], [5.78, 7.703, -13.535], [1.926, 1.922, -11.656], [1.926, 5.776, -11.656], [5.779, 5.776, -11.656], [5.779, 1.922, -11.656], [3.852, 7.703, -11.646], [3.852, 3.849, -11.646], [-0.001, 7.703, -11.646], [-0.001, 3.849, -11.646], [3.852, 1.922, -10.28], [-0.001, 5.776, -10.28], [-0.001, 1.922, -10.28], [3.852, 5.776, -10.28], [1.926, 1.925, -8.843], [5.78, 1.925, -8.843], [1.926, 5.779, -8.843], [5.78, 5.779, -8.843], [1.926, -0.002, -7.504], [1.926, 3.852, -7.504], [5.78, 3.852, -7.504], [5.78, -0.002, -7.504], [3.853, 3.853, -6.14], [3.853, -0.0, -6.14], [-0.001, 3.853, -6.14], [-0.001, -0.0, -6.14], [3.854, 5.781, -4.769], [3.854, 1.927, -4.769], [0.0, 5.781, -4.769], [0.0, 1.927, -4.769], [5.781, 1.927, -3.406], [5.781, 5.781, -3.406], [1.927, 1.927, -3.406], [1.927, 5.781, -3.406], [5.781, 3.854, -2.044], [5.781, 0.0, -2.044], [1.927, 3.854, -2.044], [1.927, 0.0, -2.044], [0.0, 0.0, -0.681], [0.0, 3.854, -0.681], [3.854, 0.0, -0.681], [3.854, 3.854, -0.681], [0.0, 1.927, 0.681], [0.0, 5.781, 0.681], [3.854, 1.927, 0.681], [3.854, 5.781, 0.681], [1.927, 5.781, 2.044], [1.927, 1.927, 2.044], [5.781, 5.781, 2.044], [5.781, 1.927, 2.044], [1.927, 0.0, 3.406], [1.927, 3.854, 3.406], [5.781, 0.0, 3.406], [5.781, 3.854, 3.406], [3.854, 3.854, 4.769], [3.854, 0.0, 4.769], [7.708, 3.854, 4.769], [7.708, 0.0, 4.769], [3.853, 5.78, 6.139], [3.853, 1.927, 6.139], [7.707, 5.78, 6.139], [7.706, 1.927, 6.139], [1.926, 5.78, 7.512], [5.78, 5.78, 7.512], [1.926, 1.927, 7.512], [5.78, 1.927, 7.512], [1.925, 3.853, 8.878], [5.778, 3.853, 8.878], [5.778, 7.707, 8.878], [1.925, 7.707, 8.878], [-0.002, 3.853, 10.22], [3.852, 7.706, 10.22], [3.852, 3.853, 10.22], [-0.002, 7.706, 10.22], [3.85, 5.78, 11.659], [3.85, 1.926, 11.659], [-0.003, 5.78, 11.659], [-0.003, 1.926, 11.659], [5.777, 5.78, 13.027], [5.777, 1.926, 13.027], [1.923, 1.926, 13.027], [1.923, 5.78, 13.027], [-0.004, 7.707, 13.04], [3.85, 3.853, 13.04], [3.85, 7.707, 13.04], [-0.004, 3.853, 13.04], [1.923, 7.707, 14.918], [5.777, 7.707, 14.918], [5.777, 3.853, 14.918], [1.923, 3.853, 14.918], [3.85, 1.926, 15.005], [3.85, 5.78, 15.005], [7.704, 1.926, 15.005], [7.704, 5.78, 15.005], [5.777, 5.78, 16.946], [5.777, 1.926, 16.946], [1.923, 5.78, 16.946], [1.923, 1.926, 16.946], [-0.004, 3.853, 16.96], [-0.004, 7.706, 16.96], [3.85, 3.853, 16.96], [3.85, 7.706, 16.96], [5.777, 3.853, 18.914], [5.777, 7.707, 18.914], [1.923, 3.853, 18.914], [1.923, 7.707, 18.914], [7.704, 5.78, 18.914], [7.704, 1.926, 18.914], [3.85, 5.78, 18.914], [3.85, 1.926, 18.914], [5.777, 5.78, 20.87], [5.777, 1.926, 20.87], [1.923, 5.78, 20.87], [1.923, 1.926, 20.87], [-0.004, 3.853, 20.884], [-0.004, 7.707, 20.884], [3.85, 3.853, 20.884], [3.85, 7.707, 20.884]]}}], "notes_on_the_results": {"notes": ["in cell 1 the two interfaces together are rich in the semiconductor's anions, as the search could choose among a face's endings and add atoms; a real contact with fewer to draw on could have another barrier", "the search could add or remove atoms at the chemical potentials given, as if from a reservoir, and the interface energy includes what that gained; had the two crystals been their only source, with pure elements left over, the same cells would give 1.24 J/m², or less if those elements reacted in turn"]}, "run_times": ["structure search with the learned potential PET-MAD, 3 runs (123 to 155 atoms): 684 to 957 s each on 16 vCPUs (AMD EPYC, Intel Xeon).", "r²SCAN relaxation in our DFT code (124 atoms): 97 s on 16 vCPUs (AMD EPYC).", "r²SCAN single point in our DFT code (124 atoms): 547 s on 16 vCPUs (AMD EPYC)."]}